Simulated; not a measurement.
{"formula": "Sc4PI5", "space_group": "C2/m", "property": "electric field gradients and quadrupole couplings", "method": {"name": "r²SCAN+rVV10", "program": "dft", "known_error": "In our tests on 74 crystals, 83 quadrupole couplings of various elements lay typically 10% from the measured ones, and within 25% four times in five, though small ones can be far off."}, "notes": ["The gradients are for atoms at rest. Vzz is the tensor's principal value of largest size. A coupling is the size of eQVzz/h, for the isotope's tabulated quadrupole moment Q (Stone, IAEA, INDC(NDS)-0833, 2021). A site's number counts its element's sites in the structure's order.", "Spin–orbit coupling is left out, which can move the gradients at and beside I. In our tests it moved some heavy elements' by next to nothing, and Bi's in Bi₂Se₃ by over half."], "caution": "Some of these results are doubtful; see the notes after them.", "values": {"sites": {"Sc1": {"Vzz_1e21_V_per_m2": -1.04, "asymmetry": 0.34, "isotope": "45Sc", "quadrupole_coupling_size_MHz": 5.52, "highest_NQR_line_MHz": 1.17}, "Sc2": {"Vzz_1e21_V_per_m2": 1.5, "asymmetry": 0.75, "isotope": "45Sc", "quadrupole_coupling_size_MHz": 8.0, "highest_NQR_line_MHz": 1.61}, "P": {"Vzz_1e21_V_per_m2": -1.5, "asymmetry": 0.38}, "I1": {"Vzz_1e21_V_per_m2": -29.9, "asymmetry": 0.56, "Vzz_axis": "at 89° to its shortest bond (to Sc)", "isotope": "127I", "quadrupole_coupling_size_MHz": 497, "highest_NQR_line_MHz": 141}, "I2": {"Vzz_1e21_V_per_m2": 11.6, "asymmetry": 0.04, "Vzz_axis": "towards a neighbouring Sc", "isotope": "127I", "quadrupole_coupling_size_MHz": 193, "highest_NQR_line_MHz": 58.0}, "I3": {"Vzz_1e21_V_per_m2": 5.29, "asymmetry": 0.45, "Vzz_axis": "at 52° to its shortest bond (to Sc)", "isotope": "127I", "quadrupole_coupling_size_MHz": 87.9, "highest_NQR_line_MHz": 25.4}}}, "structure": {"cell": {"a": 18.134, "b": 3.955, "c": 8.197, "beta": 102.93}, "sites": [["Sc", "4i", 0.1391, 0, 0.0706], ["Sc", "4i", 0.5005, 0, 0.1997], ["P", "2a", 0, 0, 0], ["I", "2c", 0, 0, 0.5], ["I", "4i", 0.331, 0, 0.1711], ["I", "4i", 0.3343, 0, 0.6631]], "relaxed_in": "r²SCAN+rVV10", "starting_structure": "a calculated one from the Alexandria database"}, "ground_state": {"method": "r²SCAN+rVV10", "program": "dft", "energy_above_hull_meV_per_atom": 7, "magnetic_order": "none"}, "notes_on_the_results": {"notes": ["By Löwdin's projections, I1's p orbital along the axis of Vzz holds 1.94 electrons, and the two across it 1.76 each on average; I2's p orbital along the axis of Vzz holds 1.74 electrons, and the two across it 1.79 each on average; I3's p orbital along the axis of Vzz holds 1.75 electrons, and the two across it 1.78 each on average. These counts move charge from anions to cations, so they compare only between sites with like neighbours, and to about 0.03 electron. In our tests an imbalance of under 0.2 electron followed the gradient poorly.", "At Sc1, Sc2 and P, a coarser mesh of k-points may change the gradient by up to a quarter, or by 0.04 × 10²¹ V/m² where it is small."]}, "run_times": {"this_property": ["r²SCAN+rVV10 single point with electric field gradients, 2 runs (10 atoms): 38 s (756 k-points) and 67 s (1,536 k-points) on 16 vCPUs (Intel Xeon).", "r²SCAN+rVV10 single point (10 atoms, 405 k-points): 35 s on 16 vCPUs (Intel Xeon).", "Together these used 37 vCPU-minutes."]}}